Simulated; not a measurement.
{"formula": "Ga2TiO5", "space_group": "P2_1", "property": "relaxed structure and formation energy", "method": {"name": "r²SCAN", "program": "dft", "known_error": "On oxides and halides in our tests, it missed measured formation enthalpies by 0.07 eV per atom and volumes by 1% on average. Its competing phases and elements may have used any of our builds. Put on one zero, their energies agreed within 0.13 meV per atom in nine of ten, but about one magnetic run in fifty ended in another state."}, "notes": ["A learned potential took the relaxation's first steps, and DFT finished it. No distortion of lower symmetry was looked for, except any that an order of spins or orbitals brings, so the crystal may be unstable against one.", "The hull is built from a list of measured and predicted phases of these elements, in the same method. Most of those were relaxed by a learned potential and then loosely by DFT, which in a few left the potential's cell as it was.", "In our tests the cohesive energies of 22 transition metals missed by 0.4 eV per atom on average, and a compound carries its elements' errors in proportion.", "A label such as Ga1 counts that element's sites, in the structure's order.", "The formation energy is relative to α-Ga, ω-Ti (lower in r²SCAN than its usual form) and O₂ molecules.", "The relaxed crystal is itself among the listed phases, one from the Materials Project.", "In a wide-gap oxide of Ti, V, Nb, Ta, Mo or W, the gap in r²SCAN is typically 0 to 15% below the measured edge of absorption, by our tests."], "structure": {"cell": {"a": 5.217, "b": 9.892, "c": 7.319, "beta": 110.52}, "sites": [["Ga", "2a", 0.1212, 0, 0.4047], ["Ga", "2a", 0.223, 0.3113, 0.9298], ["Ga", "2a", 0.223, 0.6852, 0.9313], ["Ga", "2a", 0.2285, 0.6831, 0.4321], ["Ti", "2a", 0.1407, 0.9992, 0.9091], ["Ti", "2a", 0.2408, 0.3109, 0.4349], ["O", "2a", 0.0151, 0.4988, 0.3729], ["O", "2a", 0.0124, 0.5014, 0.8841], ["O", "2a", 0.1115, 0.683, 0.1555], ["O", "2a", 0.1316, 0.3336, 0.6558], ["O", "2a", 0.1237, 0.3224, 0.1577], ["O", "2a", 0.1131, 0.6744, 0.6511], ["O", "2a", 0.3988, 0.1346, 0.4788], ["O", "2a", 0.4067, 0.1308, 0.9737], ["O", "2a", 0.4027, 0.8662, 0.972], ["O", "2a", 0.4024, 0.865, 0.4802]], "relaxed_in": "r²SCAN", "before_relaxation": {"source": "a calculated one from the Materials Project", "space_group": "P2_1", "cell": {"a": 5.28, "b": 10.036, "c": 7.416, "beta": 110.48}, "sites": [["Ga", "2a", 0.1253, 0, 0.4034], ["Ga", "2a", 0.2171, 0.3124, 0.9288], ["Ga", "2a", 0.2258, 0.6855, 0.932], ["Ga", "2a", 0.2287, 0.6839, 0.4316], ["Ti", "2a", 0.1443, 0.9993, 0.9075], ["Ti", "2a", 0.2347, 0.3098, 0.4333], ["O", "2a", 0.014, 0.4985, 0.3724], ["O", "2a", 0.0157, 0.499, 0.8882], ["O", "2a", 0.1149, 0.6827, 0.1555], ["O", "2a", 0.1156, 0.3315, 0.6512], ["O", "2a", 0.1168, 0.3201, 0.1578], ["O", "2a", 0.1187, 0.6711, 0.653], ["O", "2a", 0.3959, 0.1366, 0.4773], ["O", "2a", 0.403, 0.1326, 0.9711], ["O", "2a", 0.4075, 0.8677, 0.972], ["O", "2a", 0.4135, 0.867, 0.4774]]}}, "values": {"formation_energy_eV_per_atom": -2.512, "energy_above_hull_meV_per_atom": 40, "cohesive_energy_eV_per_atom": 5.58, "band_gap_eV": 3.59, "gap_is_direct": true, "least_direct_gap_eV": 3.59, "density_g_per_cm3": 5.02, "volume_Å3_per_atom": 11.05, "magnetic_order": "none", "dimensions_of_bonding": 3, "is_polar": true, "nearest_neighbours_Å": {"Ti–O": 1.82, "Ga–O": 1.88}, "neighbours": {"Ga1, Ga2 and Ga3": "6 O at 1.89 to 2.17 Å", "Ga4": "6 O at 1.88 to 2.31 Å", "Ti1": "6 O at 1.84 to 2.20 Å", "Ti2": "6 O (4 at 1.82 to 1.91 and 2 at 2.16 to 2.19 Å)", "O1": "2 Ti at 1.94 and 2.16 Å and 2 Ga at 1.99 and 2.10 Å", "O2": "1 Ti at 1.94 Å and 3 Ga (1 at 1.98, 1 at 2.09 and 1 at 2.14 Å)", "O3 and O6": "3 Ga at 1.90 to 2.07 Å and 1 Ti at 2.19 to 2.20 Å", "O4": "3 Ga (1 at 1.91, 1 at 2.06 and 1 at 2.31 Å) and 1 Ti at 1.91 Å", "O5": "2 Ti at 1.91 and 2.17 Å and 2 Ga at 1.91 and 2.17 Å", "O7": "2 Ga at 1.88 and 1.90 Å and 1 Ti at 1.91 Å", "O8, O9 and O10": "1 Ti at 1.82 to 1.84 Å and 2 Ga at 1.89 to 2.00 Å"}, "shortest_distances_of_other_pairs_Å": {"Ga–Ti": 2.88, "Ga–Ga": 2.98, "Ti–Ti": 3.2}, "lowest_mixture_of_other_formulas": [{"formula": "Ga2O3", "space_group": "C2/m", "share_of_atoms": 0.625, "formation_energy_eV_per_atom": -2.087, "structure_is_from": "the Materials Project"}, {"formula": "TiO2", "space_group": "I4_1/amd", "share_of_atoms": 0.375, "formation_energy_eV_per_atom": -3.326, "structure_is_from": "the Materials Project"}], "energy_above_that_mixture_meV_per_atom": 40}, "notes_on_the_results": {"notes": ["Through their 6 O, Ga1 and Ga2 each share edges with 4 Ga and 2 Ti, and corners with 1 Ga (Ga–O–Ga 122 to 150°) and 3 Ti. Through their 6 O, Ga3 and Ga4 each share edges with 3 Ga and 3 Ti, and corners with 3 Ga (Ga–O–Ga 122 to 150°) and 1 Ti. Through its 6 O, each Ti shares edges with 5 Ga and 1 Ti, and corners with 4 Ga.", "The TiO₂ in the mixture lies 14 meV per atom below its usual form, which is in space group P4_2/mnm (COD 9001681).", "Another structure of this formula, one from the Materials Project in space group Cmcm, lies 3 meV per atom above the crystal, which counts as a tie, and has nearly the same volume.", "No moments survive from a start with parallel spins.", "The band gap is direct, at Γ."]}, "run_times": {"relaxation_and_ground_state": ["The learned potential PET-MAD, first guess at the structure, which DFT may not use (32 atoms): 18 s on 4 vCPUs (AMD EPYC).", "r²SCAN single point, 2 runs (32 atoms): 21 s (36 k-points, spin-polarised) and 23 s (120 k-points) on 16 vCPUs (AMD EPYC).", "r²SCAN relaxation (32 atoms, 36 k-points, 6 steps): 20 s on 16 vCPUs (AMD EPYC).", "r²SCAN single point with band energies, 2 runs (32 atoms, 36 k-points): 12 s (bands at 5 k-points) and 32 s (bands at 76 k-points) on 16 vCPUs (AMD EPYC).", "Together these used 30 vCPU-minutes."]}}